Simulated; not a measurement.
{"formula": "RbMgGaF6", "space_group": "Imma", "property": "orbital make-up of the electronic states", "method": {"name": "r²SCAN, with Löwdin's projections of the states", "program": "our DFT code", "known_error": "In our tests on 61 crystals, our DFT code and VASP agreed within 0.05 eV on a centre and 1 point on a share nine times in ten, but another choice of orbitals often changes a share by 10 to 60% of itself, and typically moves a centre by 0.1 eV, or by 0.3 for an early metal's d and 0.7 for a metal's p."}, "notes": ["Our DFT code projects the states on free atoms' orbitals, made orthogonal by Löwdin's method, and our own script averages over energy, so counts and shares are approximate.", "A shell's centre is the mean energy of the middle 80% of its filled states, over all its element's atoms, and its marks are the means around their 10% and 90% points. Its count includes its share of the bonds, so a formally empty shell has one too.", "What a shell has below the lowest energy that is counted, as in the 2s bands of N, O and F, is left out, so its count can be short.", "Energies are from the valence-band top, and states are counted down to −12 eV, or −17 for Rb 4p and Ga 4s. A shell may have gaps between its marks, so its centre is a mean and needn't be a level. Weight in a distant band can pull a mark far out, and the centre too.", "The shares of the highest filled and the lowest empty state are means over any states that are degenerate with them. Those within 0.3 eV can differ, since a flatter band nearby can outweigh that state.", "These states are calculated without spin–orbit coupling, which would split Rb 4p.", "The remaining notes are on the crystal's structure and ground state.", "The gap of a halide in r²SCAN is typically 25 to 35% too narrow, by our tests."], "caution": "Some of these results are doubtful; see the notes after them.", "values": {"filled_shells": {"Rb 4p": {"electrons_per_atom": 6.0, "centre_eV": -7.3, "lower_mark_eV": -7.4, "upper_mark_eV": -7.2}, "Ga 4s": {"electrons_per_atom": 0.4, "centre_eV": -5.43, "lower_mark_eV": -5.9, "upper_mark_eV": -4.0}, "Ga 4p": {"electrons_per_atom": 0.6, "centre_eV": -3.32, "lower_mark_eV": -4.8, "upper_mark_eV": -2.0}, "F 2p": {"electrons_per_atom": 5.7, "centre_eV": -1.65, "lower_mark_eV": -3.8, "upper_mark_eV": -0.4}}, "shares_within_0.3_eV_of_the_valence_band_top_percent": {"F 2p": 99, "the rest": 1}, "shares_within_0.3_eV_of_the_conduction_band_bottom_percent": {"Ga 4s": 22, "F 2p": 6, "Ga 4p": 1, "the rest": 71}, "shares_of_the_highest_filled_state_percent": {"F 2p": 99, "the rest": 1}, "shares_of_the_lowest_empty_state_percent": {"Ga 4s": 20, "F 2p": 5, "the rest": 75}}, "structure": {"cell": {"a": 7.149, "b": 7.233, "c": 10.163}, "sites": [["Rb", "4e", 0, 0.25, 0.6093], ["Mg", "4c", 0.25, 0.25, 0.25], ["Ga", "4a", 0, 0, 0], ["F", "4e", 0, 0.25, 0.3236], ["F", "4e", 0, 0.25, 0.9352], ["F", "16j", 0.1882, 0.0508, 0.1222]], "relaxed_in": "r²SCAN", "starting_structure": "a calculated one from the Alexandria database"}, "ground_state": {"method": "r²SCAN", "program": "our DFT code", "energy_above_hull_meV_per_atom": 0, "magnetic_order": "none"}, "notes_on_the_results": {"notes": ["The highest energy at which Rb 4p holds most of the states is −7.18 eV, and the next band begins 1.20 eV above that.", "The rest of the states lies in shells that aren't named, such as most elements' outer s, or in no orbital, as between the atoms. At the conduction-band bottom it is so large that the named shells are a poor description. Most metals' empty p shells aren't projected on, so their neighbours' counts and shares take in part of that weight."]}, "run_times": {"this_property": ["Our DFT code, r²SCAN single point with density of states (18 atoms, 5×5×5 k-mesh, 10×10×10 k-mesh for the density of states): 41 s on 16 vCPUs (Intel Xeon)."]}}